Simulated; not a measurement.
{"material": "CoIn₂ on AlN(0001)", "family": "contacts to nitride semiconductors", "design": {"semiconductor": "AlN", "face": "(0001)", "contact": "CoIn2"}, "name": "CoIn₂ on AlN(0001)", "semiconductor": "AlN", "semiconductor_face": "(0001)", "contact": "CoIn2", "contact_structure": "relaxed from COD 2106591", "contact_space_group": "Fddd", "spin": "collinear, started from parallel moments", "terminating_element": null, "segregated_element": null, "method": "Periodic cells of alternating semiconductor and contact, each with two interfaces and its own orientation of the contact, which takes the strain. The learned potential PET-MAD chose each cell's endings and arrangement. Our DFT code then relaxed all but the semiconductor's middle in r²SCAN (PAW, 480 eV). A barrier joins r²SCAN's Fermi level to the bulk's HSE06 band edges through the electrostatic potential in that middle, with spin–orbit coupling in the valence edge. It is the named face's, and the interface energy is the mean of that face's and the opposite one's. The interface energy is against the bulk semiconductor and the strained contact, whose strain energy is r²SCAN's, at the chemical potentials given, which are in the middle of any range that is left free, and against the pure element for any added atoms. What any stress in that crystal adds to their difference is taken out. The comparison with measurements doesn't test that strain energy. The interface energy with no reservoir has each cell at the potentials that favour it least, of those that the two crystals allow. A relaxation has settled once its forces are under 0.12 eV/Å and the next step promises under 0.03 eV, or once they are under 0.35 eV/Å and two steps have gained under 0.03 eV.", "check_against_measurements": {"summary": "This method failed its comparison with measurements on such contacts. Against published electron barriers of 13 contacts on GaN and AlN, it was 1.16 eV off (root mean square), though studies of n-type and p-type layers differ by more than that among themselves. Within one study, the difference between two contacts was 1.00 eV off, which is worse than the 0.42 eV of predicting none. AlGaN₂, BN, most compounds and interface energies are unchecked. That comparison came before the search was made to favour stoichiometric faces, and a rerun of most of its cases was still worse than predicting none. The calculated gaps of GaN and AlN are 3.15 and 5.61 eV, against a measured 3.43 (Liu et al., MRS Proceedings) and 6.02 (Physical Review B 82, 075208, 2010). So these values are this method's, and aren't known to be a real contact's.", "properties": {}}, "notes": ["with one cell, the barrier is that of the arrangement found, and another search could give a different one", "on this polar face the barrier is rough, as the potential's slope in the semiconductor's middle is followed in a straight line to the face", "every interface is clean and at 0 K; the search lets the outer 3 to 4 Å of each crystal mix, which for a reactive metal can take up most or all of the contact, as that may be only 11 Å thick", "the search is short and can miss the lowest arrangement, and the barriers have no image lowering or band bending", "the k-mesh is shifted to leave out the zone's centre, so states at a band's very edge aren't sampled; a negative barrier means that the Fermi level lies in the band, and its size is rough", "VASP supplied the band edges' small steps from the k-mesh to the true extrema, and the spin–orbit shift", "in choosing the cells, any more or less N than a stoichiometric face has was priced at whichever end of the semiconductor's range of chemical potentials favours it least", "the search could add or remove outer atoms, so the element that meets the contact needn't be the one that usually ends this face"], "electron_barrier_eV": 1.97, "hole_barrier_eV": 3.63, "hse06_band_gap_eV": 5.61, "interface_energy_J_per_m2": 1.73, "interface_energy_with_no_reservoir_J_per_m2": 1.74, "values_are": "means over the cells", "cells_without_a_result": 0, "barrier_standard_error_eV": 0.27, "barrier_standard_error_is": "from the 0.27 eV by which such a contact's cells usually scatter", "chemical_potentials_against_the_elements_eV": {"Al": -1.63, "N": -1.63, "Co": 0.04, "In": 0.04}, "cells": [{"contact_face": "(001)", "contact_strains_percent": [2.6, -1.1], "area_angstrom2": 25.1, "formula": "Al27Co8In18N27", "electron_barrier_eV": 1.97, "hole_barrier_eV": 3.63, "interface_energy_J_per_m2": 1.73, "rough_electron_barrier_at_the_opposite_face_eV": 3.7, "k_mesh": [6, 6, 1], "largest_force_eV_per_angstrom": 0.053, "relaxation_settled": true, "thickest_mixed_layer_angstrom": 0.0, "contact_atoms": 26, "contact_atoms_over_3.6_angstrom_from_the_semiconductors": 21, "structure_from_the_learned_potential": {"lattice_angstrom": [[0.0, 5.38, 0.0], [-4.659, -2.69, 0.0], [-1.561, 0.909, 42.449]], "species": ["In", "Co", "Co", "In", "In", "In", "N", "N", "N", "Al", "Al", "Al", "N", "N", "N", "Al", "Al", "Al", "N", "N", "N", "Al", "Al", "Al", "N", "N", "N", "Al", "Al", "Al", "N", "N", "N", "Al", "Al", "Al", "N", "N", "N", "Al", "Al", "Al", "N", "N", "N", "Al", "Al", "Al", "N", "N", "N", "Al", "Al", "Al", "N", "N", "N", "Al", "Al", "Al", "In", "In", "In", "Co", "Co", "In", "In", "In", "In", "Co", "Co", "In", "In", "In", "In", "Co", "Co", "In", "In", "In"], "cartesian_positions_angstrom": [[-3.884, -1.358, -15.085], [-1.55, -0.012, -14.401], [-3.879, 1.329, -14.345], [-1.552, 2.678, -13.61], [-3.051, 0.055, -12.331], [-0.037, 5.299, -12.334], [-1.554, 2.686, -10.252], [-3.105, -0.005, -10.215], [-4.66, -2.693, -10.218], [-0.042, 1.814, -9.667], [-3.065, 1.817, -9.656], [-1.556, 4.429, -9.654], [-4.656, -0.901, -7.764], [-3.111, 1.789, -7.759], [-1.553, -0.894, -7.758], [-1.553, 2.688, -7.178], [-3.108, -0.002, -7.17], [-0.001, -0.0, -7.17], [-3.107, -0.001, -5.272], [-0.001, -0.001, -5.272], [-1.553, 2.688, -5.275], [-0.001, 1.792, -4.682], [-1.554, 4.481, -4.683], [-3.106, 1.792, -4.683], [0.0, 1.793, -2.781], [-1.553, 4.483, -2.781], [-3.106, 1.793, -2.781], [-3.106, 0.0, -2.193], [0.0, 0.0, -2.193], [-1.553, 2.69, -2.193], [-3.106, 0.0, -0.294], [0.0, 0.0, -0.294], [-1.553, 2.69, -0.294], [0.0, 1.793, 0.294], [-1.553, 4.483, 0.294], [-3.106, 1.793, 0.294], [0.0, 1.793, 2.193], [-1.553, 4.483, 2.193], [-3.106, 1.793, 2.193], [-3.106, 0.0, 2.781], [0.0, 0.0, 2.781], [-1.553, 2.69, 2.781], [-3.107, -0.001, 4.694], [0.001, 0.001, 4.694], [-1.554, 2.69, 4.694], [-0.002, 1.794, 5.258], [-1.552, 4.484, 5.256], [-3.106, 1.792, 5.258], [-1.548, -0.893, 7.176], [-3.106, 1.789, 7.182], [-0.005, 1.797, 7.183], [-3.104, -0.008, 7.729], [-1.561, 2.698, 7.73], [-4.654, -2.686, 7.731], [-3.104, -0.029, 9.662], [-1.58, 2.708, 9.665], [-4.637, -2.676, 9.665], [-0.032, 1.809, 10.213], [-3.111, 1.758, 10.227], [-1.522, -0.876, 10.251], [-4.643, 0.852, 12.814], [-1.604, 0.937, 12.82], [-3.105, -1.791, 14.339], [-0.768, 2.236, 14.969], [-3.111, 0.908, 15.039], [-0.778, -0.445, 15.584], [-2.267, 2.243, 17.178], [-3.935, -0.442, 17.18], [-0.778, -0.45, 18.742], [-3.104, 3.585, 19.283], [-0.774, 2.239, 19.426], [-3.107, 0.897, 19.972], [-1.615, 3.592, 21.533], [-4.594, -1.793, 21.534], [-3.109, 0.897, 23.097], [-0.777, -0.444, 23.639], [-3.106, -1.792, 23.79], [-0.78, 2.244, 24.305], [-2.28, -0.451, 25.894], [-3.94, 2.251, 25.896]]}, "structure_relaxed_in_r2scan": {"lattice_angstrom": [[0.0, 5.38, 0.0], [-4.659, -2.69, 0.0], [-1.551, 0.918, 42.774]], "species": ["In", "Co", "Co", "In", "In", "In", "N", "N", "N", "Al", "Al", "Al", "N", "N", "N", "Al", "Al", "Al", "N", "N", "N", "Al", "Al", "Al", "N", "N", "N", "Al", "Al", "Al", "N", "N", "N", "Al", "Al", "Al", "N", "N", "N", "Al", "Al", "Al", "N", "N", "N", "Al", "Al", "Al", "N", "N", "N", "Al", "Al", "Al", "N", "N", "N", "Al", "Al", "Al", "In", "In", "In", "Co", "Co", "In", "In", "In", "In", "Co", "Co", "In", "In", "In", "In", "Co", "Co", "In", "In", "In"], "cartesian_positions_angstrom": [[-3.883, -1.346, -15.186], [-1.55, -0.008, -14.413], [-3.889, 1.328, -14.376], [-1.562, 2.668, -13.53], [-3.072, 0.037, -12.328], [-0.008, 5.348, -12.336], [-1.553, 2.692, -10.225], [-3.104, -0.0, -10.206], [-4.661, -2.69, -10.205], [-0.039, 1.815, -9.664], [-3.068, 1.819, -9.658], [-1.553, 4.438, -9.655], [-4.653, -0.899, -7.751], [-3.111, 1.789, -7.749], [-1.553, -0.89, -7.747], [-1.552, 2.69, -7.182], [-3.106, -0.0, -7.168], [0.001, 0.001, -7.169], [-3.106, 0.0, -5.263], [-0.0, 0.0, -5.264], [-1.552, 2.689, -5.27], [-0.0, 1.794, -4.686], [-1.553, 4.482, -4.687], [-3.105, 1.794, -4.687], [0.0, 1.793, -2.781], [-1.553, 4.483, -2.781], [-3.106, 1.793, -2.781], [-3.106, 0.0, -2.193], [0.0, 0.0, -2.193], [-1.553, 2.69, -2.193], [-3.106, 0.0, -0.294], [0.0, 0.0, -0.294], [-1.553, 2.69, -0.294], [0.0, 1.793, 0.294], [-1.553, 4.483, 0.294], [-3.106, 1.793, 0.294], [0.0, 1.793, 2.193], [-1.553, 4.483, 2.193], [-3.106, 1.793, 2.193], [-3.106, 0.0, 2.781], [0.0, 0.0, 2.781], [-1.553, 2.69, 2.781], [-3.107, -0.002, 4.686], [0.0, 0.0, 4.685], [-1.555, 2.69, 4.686], [-0.003, 1.793, 5.264], [-1.552, 4.484, 5.262], [-3.107, 1.791, 5.264], [-1.548, -0.894, 7.168], [-3.108, 1.787, 7.17], [-0.008, 1.795, 7.171], [-3.106, -0.011, 7.744], [-1.564, 2.695, 7.746], [-4.653, -2.686, 7.75], [-3.105, -0.038, 9.651], [-1.587, 2.709, 9.656], [-4.633, -2.675, 9.663], [-0.039, 1.816, 10.261], [-3.108, 1.745, 10.26], [-1.52, -0.876, 10.264], [-4.631, 0.871, 12.762], [-1.564, 0.923, 12.768], [-3.092, -1.777, 14.306], [-0.773, 2.256, 14.992], [-3.107, 0.901, 15.04], [-0.765, -0.43, 15.665], [-2.3, 2.27, 17.27], [-3.931, -0.476, 17.274], [-0.785, -0.442, 18.754], [-3.114, 3.588, 19.431], [-0.792, 2.251, 19.519], [-3.116, 0.9, 20.123], [-1.597, 3.586, 21.654], [-4.624, -1.784, 21.651], [-3.093, 0.886, 23.245], [-0.763, -0.451, 23.859], [-3.103, -1.8, 23.935], [-0.769, 2.237, 24.54], [-2.296, -0.447, 26.181], [-3.922, 2.241, 26.175]]}}], "notes_on_the_results": {"notes": ["the learned potential has this contact's own cell up to 6% from r²SCAN's, so its choice of cells is less sure", "the learned potential has no spin; in r²SCAN the moments were started parallel, and some may have turned over; no other start was tried, though another order may lie lower, and the real crystal may be antiferromagnetic or nonmagnetic"]}, "run_times": ["structure search with the learned potential PET-MAD (80 atoms): 531 s on 16 vCPUs (AMD EPYC).", "r²SCAN relaxation in our DFT code (80 atoms): 970 s on 16 vCPUs (Intel Xeon).", "r²SCAN single point in our DFT code (80 atoms): 2,491 s on 16 vCPUs (Intel Xeon).", "r²SCAN relaxation of the bulk contact, strained and unstrained, in our DFT code (12 atoms): 1,243 s on 4 vCPUs (Intel Xeon)."]}